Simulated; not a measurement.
{"series": "Capture at the (+1/0) level of Mg_Zn in crystalline InGaZnO₄, with Ga and Zn ordered in rows, alone and with a neighbouring defect", "what_changes": "the neighbour", "about": "These values are gathered from the members' own records, and the series may have further members that aren't given here. A pair of members is compared in the methods that have both. The methods disagree on it if two put it in opposite orders, each by more than any stated margin, and it's otherwise too close to tell if one is within that margin. Signs are counted likewise. A percentage is null where the mean size is within the margin. Agreement between methods doesn't show that they're right.", "quantities": [{"quantity": "the level above the valence band, in eV", "methods_and_checks": ["DFT, in supercells of 120 to 224 sites, with the screened hybrid HSE06, r²SCAN with 1/ε∞ of exact exchange (DD-r²SCAN), the middle-range hybrid HISS and plain r²SCAN. Each has its own band edges and its own curves, along the line between the two charges' minima. A small v is a vacancy. HSE06's levels passed their lab check, missing 55 measured ones, mostly in Si, Ge and GaN, by 0.13 eV on average (10% of the gap), while HISS's and r²SCAN's failed it. HSE06's differences within a host missed by 0.14 eV, nearly their own mean size, its only three in oxides were about 0.4 eV too shallow, and no gate oxide or silicon nitride was checked."], "members": [{"member": "Mg_Zn–v_O", "note": "It lies on site 4 of O's 4 kinds (3 In and 1 Zn at a mean 2.12 Å in the crystal). +1 is never the stable charge. Its own record has further notes.", "HSE06": 2.56, "DD-r²SCAN": 3.21, "HISS": 3.24, "r²SCAN": 1.59}, {"member": "Mg_Zn–v_Zn", "note": "0 is never the stable charge.", "HSE06": 1.29, "DD-r²SCAN": 1.86, "HISS": 1.83, "r²SCAN": 0.32}, {"member": "Li_Zn–Mg_Zn", "note": "Its own record has further notes.", "HSE06": 0.31, "DD-r²SCAN": 0.98, "HISS": 0.87}, {"member": "Mg_Zn–O_i", "note": "Its own record has further notes. It's outside the gap in r²SCAN.", "HSE06": 0.85, "DD-r²SCAN": 1.39, "HISS": 1.3}, {"member": "Mg_Zn–F_i", "note": "Its own record has further notes. It's outside the gap in r²SCAN. The search for starts, in HSE06 or r²SCAN, met a state well under its own lowest Mg_Zn–F_i(+1), at this charge or another, in which the host had rearranged further or another defect had formed. That state wasn't taken as a start. The search for starts, in HSE06 or r²SCAN, met a state well under its own lowest Mg_Zn–F_i(0), at this charge or another, in which the host had rearranged further or another defect had formed. That state wasn't taken as a start.", "HSE06": 0.46, "DD-r²SCAN": 1.05, "HISS": 0.92}], "agreement": {"margin": 0.03, "all methods": {"on_each_member's_sign": {"agree": 5, "disagree": 0}, "on_each_pair's_order": {"agree": 10, "disagree": 0}}, "DD-r²SCAN against HSE06": {"on_each_member's_sign": {"agree": 5, "disagree": 0}, "on_each_pair's_order": {"agree": 10, "disagree": 0}, "mean_difference": 0.604, "mean_absolute_difference_as_percent_of_the_mean_size": 55.2, "mean_absolute_difference_in_changes_between_members_as_percent_of_their_mean_size": 6.4}, "HISS against HSE06": {"on_each_member's_sign": {"agree": 5, "disagree": 0}, "on_each_pair's_order": {"agree": 10, "disagree": 0}, "mean_difference": 0.538, "mean_absolute_difference_as_percent_of_the_mean_size": 49.2, "mean_absolute_difference_in_changes_between_members_as_percent_of_their_mean_size": 10.5}, "r²SCAN against HSE06": {"on_each_member's_sign": {"agree": 2, "disagree": 0}, "on_each_pair's_order": {"agree": 1, "disagree": 0}, "mean_difference": -0.97, "mean_absolute_difference_as_percent_of_the_mean_size": 50.4, "mean_absolute_difference_in_changes_between_members_as_percent_of_their_mean_size": 0.0}}}, {"quantity": "the mean of the two charges' relaxation energies, in eV", "methods_and_checks": ["DFT, in supercells of 120 to 224 sites, with the screened hybrid HSE06, r²SCAN with 1/ε∞ of exact exchange (DD-r²SCAN), the middle-range hybrid HISS and plain r²SCAN. Each has its own band edges and its own curves, along the line between the two charges' minima. A small v is a vacancy. These missed their lab check: 20 in HSE06, mostly in GaN, were too large by 0.17 eV on average (53% of their mean), as an offset and not a factor, though changes within a host were good to 28%."], "members": [{"member": "Mg_Zn–v_O", "note": "It lies on site 4 of O's 4 kinds (3 In and 1 Zn at a mean 2.12 Å in the crystal). +1 is never the stable charge. Its own record has further notes.", "HSE06": 0.87, "DD-r²SCAN": 0.94, "HISS": 1.03, "r²SCAN": 0.75}, {"member": "Mg_Zn–v_Zn", "note": "0 is never the stable charge. r²SCAN's rests on an extended curve.", "HSE06": 1.43, "DD-r²SCAN": 1.55, "HISS": 1.65, "r²SCAN": 1.13}, {"member": "Li_Zn–Mg_Zn", "note": "Its own record has further notes. HSE06's, DD-r²SCAN's and HISS's rest on an extended curve.", "HSE06": 1.3, "DD-r²SCAN": 1.47, "HISS": 1.58}, {"member": "Mg_Zn–O_i", "note": "Its own record has further notes. HSE06's rests on an extended curve.", "HSE06": 1.49, "DD-r²SCAN": 1.57, "HISS": 1.69}, {"member": "Mg_Zn–F_i", "note": "Its own record has further notes. HSE06's, DD-r²SCAN's and HISS's rest on an extended curve.", "HSE06": 1.32, "DD-r²SCAN": 1.32, "HISS": 1.4}], "agreement": {"margin": 0.03, "all methods": {"on_each_member's_sign": {"agree": 5, "disagree": 0}, "on_each_pair's_order": {"agree": 8, "disagree": 0, "too_close_to_tell": 2}}, "DD-r²SCAN against HSE06": {"on_each_member's_sign": {"agree": 5, "disagree": 0}, "on_each_pair's_order": {"agree": 8, "disagree": 0, "too_close_to_tell": 2}, "mean_difference": 0.088, "mean_absolute_difference_as_percent_of_the_mean_size": 6.9, "mean_absolute_difference_in_changes_between_members_as_percent_of_their_mean_size": 28.5}, "HISS against HSE06": {"on_each_member's_sign": {"agree": 5, "disagree": 0}, "on_each_pair's_order": {"agree": 9, "disagree": 0, "too_close_to_tell": 1}, "mean_difference": 0.188, "mean_absolute_difference_as_percent_of_the_mean_size": 14.7, "mean_absolute_difference_in_changes_between_members_as_percent_of_their_mean_size": 33.6}, "r²SCAN against HSE06": {"on_each_member's_sign": {"agree": 2, "disagree": 0}, "on_each_pair's_order": {"agree": 1, "disagree": 0}, "mean_difference": -0.21, "mean_absolute_difference_as_percent_of_the_mean_size": 18.3, "mean_absolute_difference_in_changes_between_members_as_percent_of_their_mean_size": 32.1}}}, {"quantity": "the classical barrier to capturing an electron, in eV, where the level is in the gap and the curves give one under 2.5", "methods_and_checks": ["DFT, in supercells of 120 to 224 sites, with the screened hybrid HSE06, r²SCAN with 1/ε∞ of exact exchange (DD-r²SCAN), the middle-range hybrid HISS and plain r²SCAN. Each has its own band edges and its own curves, along the line between the two charges' minima. A small v is a vacancy. These missed their lab check: half of 16 in HSE06 were 0.12 to 2.3 eV where the measured activation energy is under 0.09, so a high one doesn't show that the real capture is slow."], "members": [{"member": "Mg_Zn–v_O", "note": "It lies on site 4 of O's 4 kinds (3 In and 1 Zn at a mean 2.12 Å in the crystal). +1 is never the stable charge. Its own record has further notes.", "HSE06": 0.04, "DD-r²SCAN": 0.0, "HISS": 0.01}, {"member": "Mg_Zn–v_Zn", "note": "0 is never the stable charge. r²SCAN's rests on an extended curve.", "HSE06": 0.0, "DD-r²SCAN": 0.05, "HISS": 0.03, "r²SCAN": 0.01}, {"member": "Li_Zn–Mg_Zn", "note": "Its own record has further notes. HSE06's, DD-r²SCAN's and HISS's rest on an extended curve."}, {"member": "Mg_Zn–O_i", "note": "Its own record has further notes."}, {"member": "Mg_Zn–F_i", "note": "Its own record has further notes. HSE06's, DD-r²SCAN's and HISS's rest on an extended curve."}]}, {"quantity": "the classical barrier to capturing a hole, in eV, where the level is in the gap and the curves give one under 2.5", "methods_and_checks": ["DFT, in supercells of 120 to 224 sites, with the screened hybrid HSE06, r²SCAN with 1/ε∞ of exact exchange (DD-r²SCAN), the middle-range hybrid HISS and plain r²SCAN. Each has its own band edges and its own curves, along the line between the two charges' minima. A small v is a vacancy. These missed their lab check: half of 16 in HSE06 were 0.12 to 2.3 eV where the measured activation energy is under 0.09, so a high one doesn't show that the real capture is slow."], "members": [{"member": "Mg_Zn–v_O", "note": "It lies on site 4 of O's 4 kinds (3 In and 1 Zn at a mean 2.12 Å in the crystal). +1 is never the stable charge. Its own record has further notes."}, {"member": "Mg_Zn–v_Zn", "note": "0 is never the stable charge. DD-r²SCAN's, HISS's and r²SCAN's rest on an extended curve.", "HSE06": 0.0, "DD-r²SCAN": 0.05, "HISS": 0.01}, {"member": "Li_Zn–Mg_Zn", "note": "Its own record has further notes. HSE06's, DD-r²SCAN's and HISS's rest on an extended curve.", "DD-r²SCAN": 0.05}, {"member": "Mg_Zn–O_i", "note": "Its own record has further notes. HSE06's and DD-r²SCAN's rest on an extended curve.", "HSE06": 0.05, "DD-r²SCAN": 0.0, "HISS": 0.01}, {"member": "Mg_Zn–F_i", "note": "Its own record has further notes. HSE06's, DD-r²SCAN's and HISS's rest on an extended curve.", "DD-r²SCAN": 0.01, "HISS": 0.04}]}]}